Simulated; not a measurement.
{"formula": "Cu3Mo2O9", "space_group": "P-1", "property": "electric field gradients and quadrupole couplings", "method": {"name": "r²SCAN", "program": "dft", "known_error": "In our tests on 74 crystals, none a known magnet or with a U, 83 quadrupole couplings lay typically 10% from the measured ones, but small ones can be far off, and in four salts with nearly degenerate d orbitals Fe's Mössbauer splittings were mostly 1.6 to 3 times too large."}, "notes": ["The gradients are for atoms at rest. Vzz is the tensor's principal value of largest size. A coupling is the size of eQVzz/h, for the isotope's tabulated quadrupole moment Q (Stone, IAEA, INDC(NDS)-0833, 2021). A site's number counts its element's sites in the structure's order.", "The gradients are those of the magnetic state, whose order, uneven filling of the orbitals or slight distortion can give a site a gradient or an asymmetry that the structure's symmetry forbids. Where it makes a site's atoms differ, the largest is given. An NQR line leaves out the hyperfine field of that order, which would split it.", "The remaining notes are on the crystal's structure and ground state.", "r²SCAN can choose the wrong magnetic order, or give one to a crystal that really has none."], "caution": "Some of these results are doubtful; see the notes after them.", "values": {"sites": {"Cu1": {"Vzz_1e21_V_per_m2": -11.0, "asymmetry": 0.57, "Vzz_axis": "at 89° to its shortest bond (to O)", "isotope": "63Cu", "quadrupole_coupling_size_MHz": 58.6, "highest_NQR_line_MHz": 30.8}, "Cu2": {"Vzz_1e21_V_per_m2": -10.6, "asymmetry": 0.2, "Vzz_axis": "at 82° to its shortest bond (to O)", "isotope": "63Cu", "quadrupole_coupling_size_MHz": 56.7, "highest_NQR_line_MHz": 28.5}, "Cu3": {"Vzz_1e21_V_per_m2": -10.4, "asymmetry": 0.1, "Vzz_axis": "at 89° to its shortest bond (to O)", "isotope": "63Cu", "quadrupole_coupling_size_MHz": 55.2, "highest_NQR_line_MHz": 27.7}, "Mo1": {"Vzz_1e21_V_per_m2": 4.07, "asymmetry": 0.28, "isotope": "95Mo", "quadrupole_coupling_size_MHz": 2.17, "highest_NQR_line_MHz": 0.64}, "Mo2": {"Vzz_1e21_V_per_m2": -3.97, "asymmetry": 0.31, "isotope": "95Mo", "quadrupole_coupling_size_MHz": 2.11, "highest_NQR_line_MHz": 0.623}, "O1": {"Vzz_1e21_V_per_m2": 3.03, "asymmetry": 0.86, "isotope": "17O", "quadrupole_coupling_size_MHz": 1.87, "highest_NQR_line_MHz": 0.507}, "O2": {"Vzz_1e21_V_per_m2": -2.34, "asymmetry": 0.68, "isotope": "17O", "quadrupole_coupling_size_MHz": 1.45, "highest_NQR_line_MHz": 0.405}, "O3": {"Vzz_1e21_V_per_m2": 4.68, "asymmetry": 0.19, "isotope": "17O", "quadrupole_coupling_size_MHz": 2.9, "highest_NQR_line_MHz": 0.863}, "O4": {"Vzz_1e21_V_per_m2": -4.83, "asymmetry": 0.49, "isotope": "17O", "quadrupole_coupling_size_MHz": 2.99, "highest_NQR_line_MHz": 0.86}, "O5": {"Vzz_1e21_V_per_m2": 4.45, "asymmetry": 0.35, "isotope": "17O", "quadrupole_coupling_size_MHz": 2.75, "highest_NQR_line_MHz": 0.807}, "O6": {"Vzz_1e21_V_per_m2": 3.76, "asymmetry": 0.52, "isotope": "17O", "quadrupole_coupling_size_MHz": 2.33, "highest_NQR_line_MHz": 0.667}, "O7": {"Vzz_1e21_V_per_m2": 4.48, "asymmetry": 0.18, "isotope": "17O", "quadrupole_coupling_size_MHz": 2.77, "highest_NQR_line_MHz": 0.826}, "O8": {"Vzz_1e21_V_per_m2": 4.44, "asymmetry": 0.21, "isotope": "17O", "quadrupole_coupling_size_MHz": 2.75, "highest_NQR_line_MHz": 0.818}, "O9": {"Vzz_1e21_V_per_m2": 4.43, "asymmetry": 0.7, "isotope": "17O", "quadrupole_coupling_size_MHz": 2.74, "highest_NQR_line_MHz": 0.761}}}, "structure": {"cell": {"a": 7.274, "b": 7.779, "c": 8.066, "alpha": 66.25, "beta": 89.91, "gamma": 66.54}, "sites": [["Cu", "2i", 0.0691, 0.1537, 0.4751], ["Cu", "2i", 0.1311, 0.7847, 0.9085], ["Cu", "2i", 0.2895, 0.905, 0.2689], ["Mo", "2i", 0.2042, 0.285, 0.8125], ["Mo", "2i", 0.4381, 0.3292, 0.2921], ["O", "2i", 0.0287, 0.0185, 0.3346], ["O", "2i", 0.1225, 0.5397, 0.7856], ["O", "2i", 0.0923, 0.2896, 0.6178], ["O", "2i", 0.1371, 0.1271, 0.0227], ["O", "2i", 0.2566, 0.5941, 0.1625], ["O", "2i", 0.3073, 0.1705, 0.3593], ["O", "2i", 0.3885, 0.7599, 0.8407], ["O", "2i", 0.4231, 0.6969, 0.5134], ["O", "2i", 0.4686, 0.1776, 0.8272]], "relaxed_in": "r²SCAN", "starting_structure": "a calculated one from the Materials Project"}, "ground_state": {"method": "r²SCAN", "program": "dft", "energy_above_hull_meV_per_atom": 2, "magnetic_order": "antiferromagnetic"}, "notes_on_the_results": {"notes": ["By Löwdin's projections, Cu1's d orbitals hold 9.27 electrons, and dxy + dx²−y² − (dxz + dyz)/2 − dz² is −0.56, with z along the axis of Vzz; Cu2's d orbitals hold 9.26 electrons, and dxy + dx²−y² − (dxz + dyz)/2 − dz² is −0.60, with z along the axis of Vzz; Cu3's d orbitals hold 9.26 electrons, and dxy + dx²−y² − (dxz + dyz)/2 − dz² is −0.60, with z along the axis of Vzz. These counts move charge from anions to cations, so they compare only between sites with like neighbours, and to about 0.03 electron. A positive imbalance makes Vzz more positive, but uneven p orbitals, which aren't counted, often outweigh it.", "Where the asymmetry is near 1, Vzz's sign and axis say little.", "The remaining notes are on the crystal's structure and ground state.", "Without a U, the gap in r²SCAN of a compound with moments on an open d shell can be several times too narrow."]}, "run_times": {"this_property": ["r²SCAN single point with electric field gradients (56 atoms, 72 k-points, spin-polarised): 2.3 min on 16 vCPUs (Intel Xeon).", "r²SCAN single point (56 atoms, 72 k-points, spin-polarised): 2.0 min on 16 vCPUs (AMD EPYC).", "Together these used 69 vCPU-minutes."]}}